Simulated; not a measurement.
{"formula": "Pb3ZrTi2O9", "space_group": "Pmm2", "property": "Raman spectrum", "method": {"name": "harmonic modes at Γ, from force constants, Born charges and Raman tensors by perturbation theory in r²SCAN, with Placzek's formula for a powder's areas at 532 nm and 300 K, off resonance", "program": "The DFT code, with our own scripts for the modes, their symmetries and their areas", "known_error": "In our tests on 40 insulators, half of 110 measured Raman lines were met within 1.4%, and nine in ten within 7%; the line of largest area was the one that is measured strongest in 8 of 10 crystals (whose spectra we took from memory), and no efficiency was set against a measured one."}, "notes": ["Strongest means of largest area. Widths aren't calculated, and a narrow line may stand taller.", "Only a few kinds of bond are examined in naming a mode's motion, so it may also stretch others.", "The vibrations are calculated without spin–orbit coupling, which can shift them with such heavy atoms.", "The remaining notes are on the crystal's structure and ground state.", "The gap in r²SCAN is typically 20 to 30% too narrow, by our tests."], "caution": "Some of these results are doubtful; see the notes after them.", "values": {"lines_allowed_by_symmetry": 42, "strongest_line_cm-1": 168, "strongest_line_percent_of_area": 15, "strongest_line_efficiency_1e-9_per_cm_per_sr": 600, "total_efficiency_1e-9_per_cm_per_sr": 4000, "lines": [{"frequency_cm-1": 43, "symmetry": "A2", "area_percent_of_strongest": null, "kinetic_energy_and_motion": "Pb 97%"}, {"frequency_cm-1": 47, "symmetry": "B1", "area_percent_of_strongest": null, "kinetic_energy_and_motion": "Pb 94%"}, {"frequency_cm-1": 64, "symmetry": "A1", "area_percent_of_strongest": "<1", "kinetic_energy_and_motion": "Pb 87%"}, {"frequency_cm-1": 65, "symmetry": "B2", "area_percent_of_strongest": 31, "kinetic_energy_and_motion": "Pb 67%, O 21%"}, {"frequency_cm-1": 68, "symmetry": "B1", "area_percent_of_strongest": 67, "kinetic_energy_and_motion": "O 42%, Pb 34%, Zr 23%"}, {"frequency_cm-1": 68, "symmetry": "B2", "area_percent_of_strongest": 52, "kinetic_energy_and_motion": "Pb 57%, O 30%"}, {"frequency_cm-1": 90, "symmetry": "A1", "area_percent_of_strongest": 5, "kinetic_energy_and_motion": "Pb 89%"}, {"frequency_cm-1": 94, "symmetry": "B2", "area_percent_of_strongest": 1, "kinetic_energy_and_motion": "Pb 88%"}, {"frequency_cm-1": 119, "symmetry": "B1", "area_percent_of_strongest": 6, "kinetic_energy_and_motion": "Ti 42%, O 28%, Zr 25%"}, {"frequency_cm-1": 121, "symmetry": "A2", "area_percent_of_strongest": "<1", "kinetic_energy_and_motion": "Ti 77%, O 21%"}, {"frequency_cm-1": 144, "symmetry": "A1", "area_percent_of_strongest": 17, "kinetic_energy_and_motion": "Zr 51%, Pb 26%, O 22%"}, {"frequency_cm-1": 154, "symmetry": "B2", "area_percent_of_strongest": 1, "kinetic_energy_and_motion": "O 64%, Ti 26%"}, {"frequency_cm-1": 168, "symmetry": "A1", "area_percent_of_strongest": 100, "kinetic_energy_and_motion": "O 41%, Ti 32%, Pb 27%"}, {"frequency_cm-1": 178, "symmetry": "B1", "area_percent_of_strongest": 70, "kinetic_energy_and_motion": "O 52%, Ti 36%; stretches Ti–O"}, {"frequency_cm-1": 196, "symmetry": "B2", "area_percent_of_strongest": 24, "kinetic_energy_and_motion": "O 62%, Zr 21%"}, {"frequency_cm-1": 213, "symmetry": "B2", "area_percent_of_strongest": 23, "kinetic_energy_and_motion": "O 52%, Zr 41%"}, {"frequency_cm-1": 221, "symmetry": "A2", "area_percent_of_strongest": "<1", "kinetic_energy_and_motion": "O 82%, Ti 17%; stretches Ti–O"}, {"frequency_cm-1": 235, "symmetry": "B2", "area_percent_of_strongest": 8, "kinetic_energy_and_motion": "O 54%, Ti 41%"}, {"frequency_cm-1": 241, "symmetry": "A1", "area_percent_of_strongest": 1, "kinetic_energy_and_motion": "O 64%, Ti 31%"}, {"frequency_cm-1": 253, "symmetry": "B1", "area_percent_of_strongest": 9, "kinetic_energy_and_motion": "O 78%, Zr 21%"}, {"frequency_cm-1": 269, "symmetry": "B1", "area_percent_of_strongest": 35, "kinetic_energy_and_motion": "O 89%"}, {"frequency_cm-1": 285, "symmetry": "A1", "area_percent_of_strongest": 36, "kinetic_energy_and_motion": "O 95%"}, {"frequency_cm-1": 286, "symmetry": "A2", "area_percent_of_strongest": "<1", "kinetic_energy_and_motion": "O 97%"}, {"frequency_cm-1": 287, "symmetry": "B2", "area_percent_of_strongest": 16, "kinetic_energy_and_motion": "O 92%"}, {"frequency_cm-1": 289, "symmetry": "A1", "area_percent_of_strongest": 21, "kinetic_energy_and_motion": "O 89%"}, {"frequency_cm-1": 295, "symmetry": "B2", "area_percent_of_strongest": 11, "kinetic_energy_and_motion": "O 96%"}, {"frequency_cm-1": 303, "symmetry": "A1", "area_percent_of_strongest": 4, "kinetic_energy_and_motion": "O 89%"}, {"frequency_cm-1": 317, "symmetry": "A1", "area_percent_of_strongest": 4, "kinetic_energy_and_motion": "O 81%"}, {"frequency_cm-1": 319, "symmetry": "B1", "area_percent_of_strongest": "<1", "kinetic_energy_and_motion": "O 99%"}, {"frequency_cm-1": 364, "symmetry": "B2", "area_percent_of_strongest": 2, "kinetic_energy_and_motion": "O 71%, Ti 29%"}, {"frequency_cm-1": 383, "symmetry": "A1", "area_percent_of_strongest": 3, "kinetic_energy_and_motion": "O 67%, Ti 32%"}, {"frequency_cm-1": 433, "symmetry": "A2", "area_percent_of_strongest": "<1", "kinetic_energy_and_motion": "O 100%; stretches Ti–O"}, {"frequency_cm-1": 447, "symmetry": "B2", "area_percent_of_strongest": 3, "kinetic_energy_and_motion": "O 69%, Ti 21%"}, {"frequency_cm-1": 458, "symmetry": "B1", "area_percent_of_strongest": 29, "kinetic_energy_and_motion": "O 100%; stretches Ti–O"}, {"frequency_cm-1": 486, "symmetry": "A1", "area_percent_of_strongest": 3, "kinetic_energy_and_motion": "O 64%, Ti 36%"}, {"frequency_cm-1": 523, "symmetry": "B2", "area_percent_of_strongest": 19, "kinetic_energy_and_motion": "O 93%; stretches Ti–O"}, {"frequency_cm-1": 567, "symmetry": "A1", "area_percent_of_strongest": 17, "kinetic_energy_and_motion": "O 93%"}, {"frequency_cm-1": 615, "symmetry": "B1", "area_percent_of_strongest": 8, "kinetic_energy_and_motion": "O 93%"}, {"frequency_cm-1": 659, "symmetry": "B2", "area_percent_of_strongest": 4, "kinetic_energy_and_motion": "O 84%; stretches Ti–O"}, {"frequency_cm-1": 690, "symmetry": "A1", "area_percent_of_strongest": 7, "kinetic_energy_and_motion": "O 83%, Ti 17%; stretches Ti–O"}, {"frequency_cm-1": 732, "symmetry": "B2", "area_percent_of_strongest": "<1", "kinetic_energy_and_motion": "O 88%; stretches Ti–O"}, {"frequency_cm-1": 734, "symmetry": "A1", "area_percent_of_strongest": 25, "kinetic_energy_and_motion": "O 85%; stretches Ti–O"}], "optical_modes_by_where_symmetry_allows_them": {"Raman": "5A2", "Raman and infrared": "14A1 + 9B1 + 14B2"}, "mean_electronic_permittivity": 5.84}, "structure": {"cell": {"a": 3.965, "b": 11.792, "c": 4.367}, "sites": [["Pb", "1a", 0, 0, 0], ["Pb", "2g", 0, 0.3251, 0.0011], ["Zr", "1d", 0.5, 0.5, 0.5586], ["Ti", "2h", 0.5, 0.1622, 0.5511], ["O", "1b", 0, 0.5, 0.6613], ["O", "1c", 0.5, 0, 0.6529], ["O", "1d", 0.5, 0.5, 0.1114], ["O", "2g", 0, 0.1625, 0.6438], ["O", "2h", 0.5, 0.163, 0.1517], ["O", "2h", 0.5, 0.3231, 0.6486]], "relaxed_in": "r²SCAN", "starting_structure": "a calculated one from the Materials Project"}, "ground_state": {"method": "r²SCAN", "program": "dft", "energy_above_hull_meV_per_atom": 23, "magnetic_order": "none"}, "notes_on_the_results": {"notes": ["Its lines under 50 cm⁻¹ aren't counted among the strongest, in the shares or in the efficiencies. They lie close to the laser's own line, and their areas go nearly as the inverse square of an unsure frequency. As calculated, and in percent of the strongest line above 50 cm⁻¹, those areas are under 1 at 43 and 5 at 47 cm⁻¹.", "The line at 178 cm⁻¹ is 70% as strong as the strongest, so the calculation's error could make them change places.", "In the vibration at 168 cm⁻¹, with the largest move of an atom taken as 0.1 Å, the first-order changes of length include −0.04 to +0.08 Å for Pb–O (2.47 to 2.90 Å long, and changing most at 2.47).", "For the three strongest lines above 50 cm⁻¹, the sites with at least 15% of the kinetic energy are: Ti (32%) and O5 (15%) in the A1 line at 168 cm⁻¹; Ti (36%) and O2 (16%) in the B1 line at 178 cm⁻¹; Pb1 (25%) and Zr (23%) in the B1 line at 68 cm⁻¹. An element's sites are numbered in the structure's order.", "With a least direct gap of only 2.66 eV in r²SCAN, the Raman strengths are rough, and in our test a gap of 1.2 eV gave ZnO the wrong strongest line. They grow fast as a gap narrows, so any error in the gap shows in them, and a laser of 2.33 eV that is near the real gap, or above it, gives other strengths, by resonance.", "Polar modes are given at their transverse frequencies, with only the Raman area that is scattered within about 15 cm⁻¹ of those. Their longitudinal and oblique waves scatter at other frequencies, up to 822 cm⁻¹, and are left out of the lines, the total and the shares.", "In its harmonic spectrum, by frozen waves, a mode at Γ or on the zone's boundary is too soft, beside the calculation's noise, to be sure of its frequency or that it's real."]}, "run_times": {"this_property": ["r²SCAN DFPT Γ-point phonons, permittivity and Born charges with their ground state (15 atoms, 72 k-points, further k-points of its own for the field's response): 53 s on 16 vCPUs (AMD EPYC).", "r²SCAN DFPT Γ-point phonons with their ground state (15 atoms, 288 k-points): 2.2 min on 16 vCPUs (AMD EPYC).", "r²SCAN DFPT Raman tensors and χ⁽²⁾ with their ground state (15 atoms, 72 k-points, further k-points of its own for the field's response): 90 s on 16 vCPUs (AMD EPYC).", "Together these used 73 vCPU-minutes."]}}